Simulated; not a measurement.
{"formula": "RbBa2(N3)5", "space_group": "P2/c", "property": "lattice thermal conductivity", "of": {"temperature_K": 600}, "method": {"name": "the phonons' Boltzmann equation with three-phonon, four-phonon and isotope scattering, and wave-like tunnelling between branches, on forces from r²SCAN", "program": "The DFT code, phono3py 4.13 and FourPhonon 1.3, with our own scripts for the force constants", "known_error": "In our tests near 300 K, some in PBEsol, crystals that were too anharmonic for this method or had imaginary modes came out at 0.3 to 4 times the measured value."}, "notes": ["Wavevectors q are in the reciprocal axes of the conventional cell.", "The remaining notes are on the crystal's structure and ground state.", "r²SCAN makes azides too stable beside N₂. So an azide can seem stable though the real one would release energy by giving off N₂.", "The gap in r²SCAN is typically 20 to 30% too narrow, by our tests."], "caution": "Some of these results are doubtful; see the notes after them.", "structure": {"cell": {"a": 8.705, "b": 5.642, "c": 14.606, "beta": 126.47}, "sites": [["Rb", "2e", 0, 0.0785, 0.25], ["Ba", "4g", 0.3126, 0.4974, 0.0502], ["N", "2a", 0, 0, 0], ["N", "2d", 0.5, 0, 0], ["N", "2f", 0.5, 0.0046, 0.25], ["N", "2f", 0.5, 0.2122, 0.25], ["N", "2f", 0.5, 0.7968, 0.25], ["N", "4g", 0.0889, 0.4937, 0.1365], ["N", "4g", 0.1336, 0.0037, 0.9985], ["N", "4g", 0.1626, 0.4398, 0.7305], ["N", "4g", 0.2353, 0.3751, 0.8239], ["N", "4g", 0.4277, 0.1733, 0.4468]], "relaxed_in": "r²SCAN", "starting_structure": "a measured one from the Crystallography Open Database"}, "values": {"conductivity_W_per_m_K": null}, "ground_state": {"method": "r²SCAN", "program": "dft", "energy_above_hull_meV_per_atom": 49, "magnetic_order": "none"}, "notes_on_the_results": {"notes": ["The conductivity isn't settled, since at 600 K the calculated widths of its phonons are on average 68.3% of their frequencies, counting none as over 100%, and we trust this perturbation theory only up to 8%. Without four-phonon scattering, whose calculated rates are unsure once they are so high, the mean width would be 9.5%. The fitted force constants give no imaginary phonon.", "The solution itself came to 1.12 W/(m K), as a mean over directions. That and the figures below may be far off, and count as no values. In our tests, crystals that were too anharmonic mostly came out at 0.4 to 0.9 times their measured conductivities, but CuI at 4 times. The force constants were fitted to the forces in 70 randomly displaced supercells, with Born charges found by perturbation theory with r²SCAN.", "By direction, the solution came to 0.87 W/(m K) along a, 1.15 along b and 1.30 along c, and its principal values are 0.84, 1.15 and 1.37. The lowest lies 15° from a.", "The heat capacity is 2.14 MJ/(m³ K). In displacements as large as classical thermal motion's, the cubic forces are 25% of the harmonic ones. The strongest bonds set that figure, which says little of a loosely held atom. Over all the modes, most of which carry little heat, the phonons' widths are on average 68.3% of their frequencies, and would be 9.5% without four-phonon scattering. Four-phonon collisions make 74% of the scattering of those that carry the heat.", "Half of the heat is carried by phonons below 33 cm⁻¹, and nine tenths below 100, in a spectrum that reaches 2200 and whose widest gap runs from 1403 to 2102. Half is carried by free paths of over 0.76 nm, in modes that hold 0.38% of the heat capacity. Half is carried by phonons that are faster than 1.9 km/s, and half by those that live longer than 0.37 ps. These medians follow whichever modes still carry the heat, so more scattering can raise them.", "By frequency, in steps of 20 cm⁻¹ from zero, the shares of the heat are 23, 39, 16, 9, 3, 2, 1, 2 and 1%, with 5% above 180. By branch, counted from the lowest at each wavevector, the first 6 carry 15, 38, 8, 4, 6 and 3%, and the other 102 together 25%.", "These are the 8 modes with the largest shares of the heat on this mesh of 135 wavevectors, each with its number of equivalent wavevectors, its frequency, speed and lifetime, and their joint share: branch 2 at q = (0, 0, 1/3), ×2, 19 cm⁻¹, 2.5 km/s, 2.3 ps, 8.0%; branch 2 at q = (1/5, 0, 0), ×2, 22 cm⁻¹, 2.5 km/s, 1.6 ps, 5.6%; branch 2 at q = (1/5, 0, −1/3), ×2, 16 cm⁻¹, 2.1 km/s, 2.1 ps, 4.7%; branch 2 at q = (0, 1/9, 0), ×2, 13 cm⁻¹, 2.0 km/s, 2.9 ps, 4.1%; branch 2 at q = (1/5, 1/9, 0), ×4, 26 cm⁻¹, 2.0 km/s, 1.1 ps, 4.0%; branch 3 at q = (1/5, 0, 0), ×2, 33 cm⁻¹, 3.3 km/s, 0.54 ps, 3.3%; branch 1 at q = (0, 0, 1/3), ×2, 18 cm⁻¹, 1.9 km/s, 1.4 ps, 2.7%; branch 2 at q = (1/5, 1/9, −1/3), ×4, 25 cm⁻¹, 2.2 km/s, 0.64 ps, 2.5%. The modes nearest Γ also stand for the longer waves that the mesh misses, so their shares, and those of the lowest frequencies, depend on the mesh. The four-phonon rates are sampled at random, so the lifetime and share of a mode that is scattered mostly that way can be far off.", "It would be 18% higher without four-phonon scattering, the same with one isotope of each element, and the same by relaxation times. Tunnelling between modes gives 96% of it, or 1.1 W/(m K), which is left out of the shares of the heat above. In grains of 100 nm, whose walls scatter every phonon, it is 1.12 W/(m K), or 100% as much. That includes 1.1 W/(m K) of tunnelling, which was calculated again with the walls' scattering added to the modes' widths. Of the heat in those grains, tunnelling aside, half is carried below 33 cm⁻¹ and nine tenths below 101, and the lowest three branches carry 61%. With tunnelling, the conductivity within such a grain is 0.87 W/(m K) along a, 1.15 along b and 1.30 along c. Tunnelling isn't calculated again for the mean values without four-phonon scattering and with one isotope of each element, but is held at 1.1 W/(m K).", "By the fitted force constants, the lowest optical mode at Γ is 35 cm⁻¹, with 41% of its kinetic energy on N, 34% on Rb and 26% on Ba; and the lowest mode of the waves that double the cell, at q = (0, 0, 1/2), is 26 cm⁻¹, moving the atoms mostly along b, with 50% of its kinetic energy on Ba, 36% on N and 14% on Rb. Under 40 cm⁻¹ the fit can be off by tens of cm⁻¹, and can hide a weak instability. A mode can be low because its atoms are heavy, so these shares needn't show which atom is held most loosely.", "At 600 K its phonons are strongly damped. Heat then also shifts their frequencies, which is left out, and can change the value by a third or more. The widths and the four-phonon share may be too high, and the conductivity too low, since the crystal has stiff bonds, with phonons up to 2200 cm⁻¹, and where such bonds swing, as in a molecular ion, this method can overstate four-phonon scattering.", "A separate calculation of its harmonic spectrum, by frozen waves, found no imaginary mode at its own wavevectors."]}, "run_times": {"this_property": ["Drawing of randomly displaced supercells: 5 s on 4 vCPUs (AMD EPYC).", "r²SCAN single point, 74 runs: from 8 s (108 atoms, 2 k-points) to 32 s (180 atoms, 4 k-points) on 16 vCPUs (AMD EPYC), summing to 20 min.", "r²SCAN DFPT permittivity and Born charges with their ground state (36 atoms, 18 k-points, further k-points of its own for the field's response): 29 s on 16 vCPUs (AMD EPYC).", "phono3py and FourPhonon, phonon Boltzmann transport with three-phonon scattering and randomly sampled four-phonon processes, after a fit of force constants to given forces (36 atoms, 135 three-phonon q-points): 11 min on 16 vCPUs (AMD EPYC).", "Together these used 8.6 vCPU-hours."]}}